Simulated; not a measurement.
{"formula": "Ac2GeBr2", "space_group": "P-3m1", "property": "one free layer's structure and bands, and the energy to peel it off the crystal", "method": {"name": "r²SCAN+rVV10, with HSE06 for the gap that is marked so", "program": "dft", "known_error": "In our tests its exfoliation energies lay within the wide scatter of measurements for three crystals and 35% under the one measurement for a fourth, the gaps of 11 monolayers were on average a fifth narrower than tunnelling spectra give on a substrate (which itself narrows them), and the ionisation energies of three dichalcogenides were within 0.15 eV of the usual values on a substrate, so that with the narrow gaps their affinities came out 0.4 to 0.6 eV too large, while wide-gap BN's ionisation energy was 1.5 eV too small. Those tests were all without HSE06."}, "notes": ["The layer's other figures leave out spin–orbit coupling.", "The shortest contact between the crystal's layers is Br–Br.", "The layer was relaxed with about 14 Å of vacuum between its images, keeping its symmetry, and wasn't tested for distortions or unstable vibrations. Its cell is converged to about 0.3% by its stress, with any steps made between relaxations in fixed cells.", "The space group and the ground state are the bulk crystal's, as are the sizes of the errors in the later notes, though their warnings about the method hold for the layer too."], "caution": "Some of these results are doubtful; see the notes after them.", "values": {"exfoliation_energy_meV_per_Å2": 12.7, "exfoliation_energy_meV_per_atom": 47, "layer_band_gap_eV": 0.78, "layer_gap_is_direct": true, "layer_valence_top_at": "M", "layer_conduction_bottom_at": "M", "layer_band_gap_hse06_eV": 0.99, "layer_band_gap_with_spin_orbit_eV": 0.72, "layer_ionisation_energy_eV": 4.71, "layer_electron_affinity_eV": 3.93, "layer_magnetic_order": "none", "layer_thickness_between_outermost_nuclei_Å": 7.12, "layer_strain_when_freed_percent": {"least": -0.8, "greatest": -0.7}, "layer_spacing_in_the_crystal_Å": 9.73, "shortest_contact_between_layers_Å": 3.81}, "structure": {"free_layer": {"layer_group_in_its_standard_setting": "p-3m1", "cell": {"a": 4.595, "b": 4.595, "gamma": 120.0}, "columns": ["element", "x", "y", "height_Å"], "atoms": [["Ac", 0.6667, 0.3333, -1.749], ["Ac", 0.3333, 0.6667, 1.749], ["Ge", 0.0, 0.0, 0.0], ["Br", 0.3333, 0.6667, -3.561], ["Br", 0.6667, 0.3333, 3.561]], "relaxed_in": "r²SCAN+rVV10"}, "bulk_crystal": {"cell": {"a": 4.63, "c": 9.725}, "sites": [["Ac", "2d", "1/3", "2/3", 0.1788], ["Ge", "1a", 0, 0, 0], ["Br", "2d", "1/3", "2/3", 0.6399]], "relaxed_in": "r²SCAN+rVV10", "starting_structure": "a calculated one from the Alexandria database"}}, "ground_state": {"method": "r²SCAN+rVV10", "program": "dft", "energy_above_hull_meV_per_atom": 0, "magnetic_order": "none"}, "notes_on_the_results": {"notes": ["Where the edges lie is less sure than the gap, since other valleys may come close.", "In HSE06, by the DFT code, at the same positions and without spin–orbit coupling, the layer's gap is 0.99 eV, direct or nearly so. The crystal's gap in HSE06 is 0.90 eV.", "In the DFT code's r²SCAN+rVV10, the layer's gap is 0.72 eV with spin–orbit coupling and 0.78 eV without.", "The remaining notes are on the crystal's structure and ground state.", "The crystal's relaxation began in space group C2/m with 5 atoms in the primitive cell, and ended within 0.03 Å of the higher symmetry of space group P-3m1.", "At its size, the gap in r²SCAN+rVV10 is typically 20 to 40% too narrow, by our tests, and can be under half the real one."]}, "run_times": {"this_property": ["r²SCAN+rVV10 single point, 9 runs (5 atoms): from 22 s to 56 s (both of those: 196 k-points) on 4 vCPUs (Intel Xeon), summing to 6.4 min.", "r²SCAN+rVV10 relaxation in a fixed cell, 3 runs (5 atoms, 49 k-points, cell with vacuum): from 1.9 min (3 steps) to 3.5 min (6 steps) on 4 vCPUs (Intel Xeon), summing to 7.5 min.", "r²SCAN+rVV10 single point with band energies, 4 runs (5 atoms, 49 k-points, cell with vacuum): from 27 s to 48 s (both of those: bands at 10 k-points) on 4 vCPUs (Intel Xeon), summing to 2.5 min.", "HSE06 single point with band energies, 2 runs (5 atoms): 11 s (36 k-points, bands at 1 k-point, cell with vacuum) and 45 s (108 k-points, bands at 3 k-points) on 16 vCPUs.", "r²SCAN+rVV10+SOC single point with band energies (5 atoms, 36 k-points, bands at 8 k-points, cell with vacuum): 36 s on 16 vCPUs (Intel Xeon).", "Together these used 90 vCPU-minutes."]}}